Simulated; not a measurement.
{"formula": "Mg4NiCu", "space_group": "P6_222", "property": "plasma frequency and Fermi velocity", "method": {"name": "r²SCAN", "program": "The DFT code and BoltzTraP2 26.3.1", "known_error": "In our tests on 28 metals, its plasma frequencies missed the measured ones by 13% in the median and were mostly too high, most of all in the magnets Fe and FeSn, at 1.7 and 2.6 times the measured."}, "notes": ["BoltzTraP2 interpolated the bands from 960 irreducible k-points. The sums over the Fermi surface are at 300 K, without spin–orbit coupling. The plasma frequency is Drude's, unscreened. All electrons are taken to have one mean free path λ, which isn't calculated. Correlations that make electrons heavier are left out."], "values": {"plasma_frequency_eV": 4.31, "rms_fermi_velocity_1e5_m_per_s": 5.59, "resistivity_times_mean_free_path_1e-16_ohm_m2": 15.9, "lowest_plasma_frequency_eV": 4.04, "highest_plasma_frequency_eV": 4.79, "resistivity_times_mean_free_path_along_best_axis_1e-16_ohm_m2": 13.7, "resistivity_times_mean_free_path_along_worst_axis_1e-16_ohm_m2": 17.3}, "structure": {"cell": {"a": 5.169, "c": 13.377}, "sites": [["Mg", "6f", 0.5, 0, 0.114], ["Mg", "6i", 0.1616, 0.3232, 0], ["Ni", "3b", 0, 0, 0.5], ["Cu", "3d", 0.5, 0, 0.5]], "relaxed_in": "r²SCAN", "starting_structure": "a calculated one from the Materials Project"}, "ground_state": {"method": "r²SCAN", "program": "dft", "energy_above_hull_meV_per_atom": 0, "magnetic_order": "none"}, "notes_on_the_results": {"notes": ["The plasma frequency is 4.04 eV in the ab plane and 4.79 along c, with a root mean square of 4.31. On their own k-mesh, these sums have 0.39 states per eV and atom at the Fermi level.", "The resistivity times λ is 17.3 × 10⁻¹⁶ Ω m² in the ab plane and 13.7 along c, with a harmonic mean of 15.9."]}, "run_times": {"this_property": ["r²SCAN single point with band energies, 10 runs (18 atoms, 192 k-points): from 13 s (bands at 63 k-points) to 67 s (bands at 320 k-points) on 16 vCPUs (AMD EPYC), summing to 7.8 min.", "BoltzTraP2, band interpolation and Boltzmann transport, 5 runs (18 atoms): from 6 s (10 bands, 36 irreducible k-points) to 17 s (11 bands, 960 irreducible k-points) on 4 vCPUs (AMD EPYC), summing to 47 s.", "Together these used 2.1 vCPU-hours."]}}